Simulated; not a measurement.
{"series": "added Cl, on bare Ag(111)", "what_changes": "the coverage", "about": "These values are gathered from the members' own records, and the series may have further members that aren't given here. A pair of members is compared in the methods that have both. The methods disagree on it if two put it in opposite orders, each by more than any stated margin, and it's otherwise too close to tell if one is within that margin. Signs are counted likewise. A percentage is null where the mean size is within the margin. Agreement between methods doesn't show that they're right.", "quantities": [{"quantity": "the mean energy of 1/2 Cl₂(g) → Cl(surface), in eV", "methods_and_checks": ["r²SCAN+rVV10, on the lowest structures that a search on learned potentials and DFT's relaxations found. A mean or a change counts from the starting surface. RPBE and rev-vdW-DF2 are single points on the r²SCAN+rVV10 structures and lattice, and of those only rev-vdW-DF2 has dispersion. The cell keeps the untreated lattice, so a modified layer can be strained. Energies have no zero-point, thermal or spin–orbit terms, and none is a barrier. Against measurements, r²SCAN+rVV10 overbound atoms on metals by a mean 12% of their bonds (28% for halogens), where RPBE erred by 5%, and its shifts of levels were off by 38%. Both missed our marks."], "members": [{"member": "1.2 per nm², or 1/12 for each (1×1) cell of the unreconstructed face", "note": "The added atoms lie on the surface, and break none of its back bonds.", "r²SCAN+rVV10": -2.04, "RPBE": -1.18, "rev-vdW-DF2": -1.65}, {"member": "3.5 per nm², or 1/4 for each (1×1) cell of the unreconstructed face", "note": "The added atoms lie on the surface, and break none of its back bonds.", "r²SCAN+rVV10": -2.03, "RPBE": -1.25, "rev-vdW-DF2": -1.67}, {"member": "4.6 per nm², or 1/3 for each (1×1) cell of the unreconstructed face", "note": "The added atoms lie on the surface, and break none of its back bonds.", "r²SCAN+rVV10": -2.03, "RPBE": -1.27, "rev-vdW-DF2": -1.68}, {"member": "6.9 per nm², or 1/2 for each (1×1) cell of the unreconstructed face", "note": "The added atoms lie on the surface, and break none of its back bonds.", "r²SCAN+rVV10": -1.83, "RPBE": -1.02, "rev-vdW-DF2": -1.5}, {"member": "10.4 per nm², or 3/4 for each (1×1) cell of the unreconstructed face", "note": "Back bonds broken in the cell: 35. Added atoms that lie beneath a neighbour: 7. Atoms other than H, N, O, S and halogens that lie over 1.2 Å from the starting places that they best match: 12 Ag (up to 3.3 Å; 3 lifted by over 1.5 Å, and at most 3.2). With so many moved, another matching of the atoms could give far fewer broken and new bonds. New bonds among the surface's own atoms: 15 Ag–Ag. All the atoms left in one of its planes have slid sideways, and so changed their partners.", "r²SCAN+rVV10": -1.6, "RPBE": -0.94, "rev-vdW-DF2": -1.3}, {"member": "13.9 per nm², or 1 for each (1×1) cell of the unreconstructed face", "note": "Back bonds broken in the cell: 48. Added atoms that lie beneath a neighbour: 4. Atoms other than H, N, O, S and halogens that lie over 1.2 Å from the starting places that they best match: 12 Ag (up to 4.6 Å; 7 lifted by over 1.5 Å, and at most 4.3). With so many moved, another matching of the atoms could give far fewer broken and new bonds. New bonds among the surface's own atoms: 10 Ag–Ag.", "r²SCAN+rVV10": -1.52, "RPBE": -0.91, "rev-vdW-DF2": -1.24}, {"member": "20.8 per nm², or 3/2 for each (1×1) cell of the unreconstructed face", "note": "Back bonds broken in the cell: 81. Added atoms that lie beneath a neighbour: 14. Atoms other than H, N, O, S and halogens that lie over 1.2 Å from the starting places that they best match: 14 Ag (up to 7.4 Å; 8 lifted by over 1.5 Å, and at most 7.3). With so many moved, another matching of the atoms could give far fewer broken and new bonds. New bonds among the surface's own atoms: 3 Ag–Ag.", "r²SCAN+rVV10": -1.44, "RPBE": -0.88, "rev-vdW-DF2": -1.16}], "agreement": {"margin": 0.03, "all methods": {"on_each_member's_sign": {"agree": 7, "disagree": 0}, "on_each_pair's_order": {"agree": 16, "disagree": 0, "too_close_to_tell": 5}}, "RPBE against r²SCAN+rVV10": {"on_each_member's_sign": {"agree": 7, "disagree": 0}, "on_each_pair's_order": {"agree": 16, "disagree": 0, "too_close_to_tell": 5}, "mean_difference": 0.72, "mean_absolute_difference_as_percent_of_the_mean_size": 40.4, "mean_absolute_difference_in_changes_between_members_as_percent_of_their_mean_size": 43.7}, "rev-vdW-DF2 against r²SCAN+rVV10": {"on_each_member's_sign": {"agree": 7, "disagree": 0}, "on_each_pair's_order": {"agree": 18, "disagree": 0, "too_close_to_tell": 3}, "mean_difference": 0.327, "mean_absolute_difference_as_percent_of_the_mean_size": 18.3, "mean_absolute_difference_in_changes_between_members_as_percent_of_their_mean_size": 16.6}}}, {"quantity": "the change of the work function, in eV", "methods_and_checks": [{"for": ["1.2 per nm², or 1/12 for each (1×1) cell of the unreconstructed face", "3.5 per nm², or 1/4 for each (1×1) cell of the unreconstructed face", "4.6 per nm², or 1/3 for each (1×1) cell of the unreconstructed face", "6.9 per nm², or 1/2 for each (1×1) cell of the unreconstructed face"], "about": "r²SCAN+rVV10, on the lowest structures that a search on learned potentials and DFT's relaxations found. A mean or a change counts from the starting surface. RPBE and rev-vdW-DF2 are single points on the r²SCAN+rVV10 structures and lattice, and of those only rev-vdW-DF2 has dispersion. The cell keeps the untreated lattice, so a modified layer can be strained. Energies have no zero-point, thermal or spin–orbit terms, and none is a barrier. Against measurements, r²SCAN+rVV10 overbound atoms on metals by a mean 12% of their bonds (28% for halogens), where RPBE erred by 5%, and its shifts of levels were off by 38%. Both missed our marks."}, {"for": ["10.4 per nm², or 3/4 for each (1×1) cell of the unreconstructed face", "13.9 per nm², or 1 for each (1×1) cell of the unreconstructed face", "20.8 per nm², or 3/2 for each (1×1) cell of the unreconstructed face"], "about": "r²SCAN+rVV10, on the lowest structures that a search on learned potentials and DFT's relaxations found. A mean or a change counts from the starting surface. RPBE and rev-vdW-DF2 are single points on the r²SCAN+rVV10 structures and lattice, and of those only rev-vdW-DF2 has dispersion. The cell keeps the untreated lattice, so a modified layer can be strained. Energies have no zero-point, thermal or spin–orbit terms, and none is a barrier. Against measurements, r²SCAN+rVV10 overbound atoms on metals by a mean 12% of their bonds (28% for halogens), where RPBE erred by 5%, and its shifts of levels were off by 38%. Both missed our marks. A rebuilt layer's shift of levels depends on the structure that its search ended in, which all the methods share. In 76 such layers a second search moved it by a mean 22% (0.24 eV) in r²SCAN+rVV10, and by up to 2 eV, with a change of sign. It moved 78 plain overlayers' shifts by a mean 4%, and seven of those by 0.05 to 0.5 eV."}], "members": [{"member": "1.2 per nm², or 1/12 for each (1×1) cell of the unreconstructed face", "r²SCAN+rVV10": 0.37, "RPBE": 0.38, "rev-vdW-DF2": 0.35}, {"member": "3.5 per nm², or 1/4 for each (1×1) cell of the unreconstructed face", "r²SCAN+rVV10": 1.02, "RPBE": 1.03, "rev-vdW-DF2": 0.92}, {"member": "4.6 per nm², or 1/3 for each (1×1) cell of the unreconstructed face", "r²SCAN+rVV10": 1.28, "RPBE": 1.29, "rev-vdW-DF2": 1.14}, {"member": "6.9 per nm², or 1/2 for each (1×1) cell of the unreconstructed face", "r²SCAN+rVV10": 2.01, "RPBE": 1.95, "rev-vdW-DF2": 1.77}, {"member": "10.4 per nm², or 3/4 for each (1×1) cell of the unreconstructed face", "r²SCAN+rVV10": 1.19, "RPBE": 1.17, "rev-vdW-DF2": 1.03}, {"member": "13.9 per nm², or 1 for each (1×1) cell of the unreconstructed face", "r²SCAN+rVV10": 1.45, "RPBE": 1.4, "rev-vdW-DF2": 1.26}, {"member": "20.8 per nm², or 3/2 for each (1×1) cell of the unreconstructed face", "r²SCAN+rVV10": 1.29, "RPBE": 1.27, "rev-vdW-DF2": 1.13}], "agreement": {"margin": 0.03, "all methods": {"on_each_member's_sign": {"agree": 7, "disagree": 0}, "on_each_pair's_order": {"agree": 20, "disagree": 0, "too_close_to_tell": 1}}, "RPBE against r²SCAN+rVV10": {"on_each_member's_sign": {"agree": 7, "disagree": 0}, "on_each_pair's_order": {"agree": 20, "disagree": 0, "too_close_to_tell": 1}, "mean_difference": -0.0171, "mean_absolute_difference_as_percent_of_the_mean_size": 2.1, "mean_absolute_difference_in_changes_between_members_as_percent_of_their_mean_size": 6.1}, "rev-vdW-DF2 against r²SCAN+rVV10": {"on_each_member's_sign": {"agree": 7, "disagree": 0}, "on_each_pair's_order": {"agree": 20, "disagree": 0, "too_close_to_tell": 1}, "mean_difference": -0.144, "mean_absolute_difference_as_percent_of_the_mean_size": 11.7, "mean_absolute_difference_in_changes_between_members_as_percent_of_their_mean_size": 14.6}}}, {"quantity": "the energy to take off Ag(g), in eV", "methods_and_checks": ["r²SCAN+rVV10. Each value is one local removal from the lowest structure that a search found, with ligands from within 5 Å. What stays behind was only relaxed, so a value is an upper bound, and can jump by several eV between members with the atom that was within reach and how well its hole heals. All the methods share those structures, so their agreement doesn't make such a jump a trend in etching. None has been checked against a measurement. RPBE and rev-vdW-DF2 are single points on the r²SCAN+rVV10 structures and lattice, and of those only rev-vdW-DF2 has dispersion. The cell keeps the untreated lattice, so a modified layer can be strained. Energies have no zero-point, thermal or spin–orbit terms, and none is a barrier."], "members": [{"member": "1.2 per nm², or 1/12 for each (1×1) cell of the unreconstructed face", "note": "Bonds cut: 9 Ag–Ag and 1 Ag–Cl.", "r²SCAN+rVV10": 3.66, "RPBE": 2.31, "rev-vdW-DF2": 3.2}, {"member": "3.5 per nm², or 1/4 for each (1×1) cell of the unreconstructed face", "note": "Bonds cut: 9 Ag–Ag and 1 Ag–Cl.", "r²SCAN+rVV10": 3.54, "RPBE": 2.18, "rev-vdW-DF2": 3.09}, {"member": "4.6 per nm², or 1/3 for each (1×1) cell of the unreconstructed face", "note": "Bonds cut: 9 Ag–Ag and 1 Ag–Cl.", "r²SCAN+rVV10": 3.54, "RPBE": 2.23, "rev-vdW-DF2": 3.11}, {"member": "6.9 per nm², or 1/2 for each (1×1) cell of the unreconstructed face", "note": "Bonds cut: 9 Ag–Ag and 1 Ag–Cl.", "r²SCAN+rVV10": 3.22, "RPBE": 1.8, "rev-vdW-DF2": 2.79}, {"member": "10.4 per nm², or 3/4 for each (1×1) cell of the unreconstructed face", "note": "Bonds cut: 7 Ag–Ag and 3 Ag–Cl.", "r²SCAN+rVV10": 3.31, "RPBE": 2.08, "rev-vdW-DF2": 2.9}, {"member": "13.9 per nm², or 1 for each (1×1) cell of the unreconstructed face", "note": "Bonds cut: 2 Ag–Ag and 4 Ag–Cl.", "r²SCAN+rVV10": 3.41, "RPBE": 2.23, "rev-vdW-DF2": 2.91}, {"member": "20.8 per nm², or 3/2 for each (1×1) cell of the unreconstructed face", "note": "Bonds cut: 2 Ag–Ag and 5 Ag–Cl.", "r²SCAN+rVV10": 3.05, "RPBE": 1.62, "rev-vdW-DF2": 2.54}], "agreement": {"margin": 0.03, "all methods": {"on_each_member's_sign": {"agree": 7, "disagree": 0}, "on_each_pair's_order": {"agree": 17, "disagree": 1, "too_close_to_tell": 3}}, "RPBE against r²SCAN+rVV10": {"on_each_member's_sign": {"agree": 7, "disagree": 0}, "on_each_pair's_order": {"agree": 18, "disagree": 1, "too_close_to_tell": 2}, "mean_difference": -1.33, "mean_absolute_difference_as_percent_of_the_mean_size": 39.1, "mean_absolute_difference_in_changes_between_members_as_percent_of_their_mean_size": 43.7}, "rev-vdW-DF2 against r²SCAN+rVV10": {"on_each_member's_sign": {"agree": 7, "disagree": 0}, "on_each_pair's_order": {"agree": 19, "disagree": 0, "too_close_to_tell": 2}, "mean_difference": -0.456, "mean_absolute_difference_as_percent_of_the_mean_size": 13.4, "mean_absolute_difference_in_changes_between_members_as_percent_of_their_mean_size": 17.4}}}, {"quantity": "the energy to take off AgCl(g), in eV", "methods_and_checks": ["r²SCAN+rVV10. Each value is one local removal from the lowest structure that a search found, with ligands from within 5 Å. What stays behind was only relaxed, so a value is an upper bound, and can jump by several eV between members with the atom that was within reach and how well its hole heals. All the methods share those structures, so their agreement doesn't make such a jump a trend in etching. None has been checked against a measurement. RPBE and rev-vdW-DF2 are single points on the r²SCAN+rVV10 structures and lattice, and of those only rev-vdW-DF2 has dispersion. The cell keeps the untreated lattice, so a modified layer can be strained. Energies have no zero-point, thermal or spin–orbit terms, and none is a barrier."], "members": [{"member": "1.2 per nm², or 1/12 for each (1×1) cell of the unreconstructed face", "note": "Bonds cut: 9 Ag–Ag and 3 Ag–Cl. It had none of its 1 ligand, and took 1 from other atoms.", "r²SCAN+rVV10": 3.94, "RPBE": 2.04, "rev-vdW-DF2": 3.3}, {"member": "3.5 per nm², or 1/4 for each (1×1) cell of the unreconstructed face", "note": "Bonds cut: 9 Ag–Ag and 2 Ag–Cl. It had 1 of its 1 ligand already.", "r²SCAN+rVV10": 3.76, "RPBE": 1.81, "rev-vdW-DF2": 3.15}, {"member": "4.6 per nm², or 1/3 for each (1×1) cell of the unreconstructed face", "note": "Bonds cut: 9 Ag–Ag and 2 Ag–Cl. It had 1 of its 1 ligand already. With the rest in its lowest known form it would be 3.58 eV in r²SCAN+rVV10.", "r²SCAN+rVV10": 3.75, "RPBE": 1.85, "rev-vdW-DF2": 3.16}, {"member": "6.9 per nm², or 1/2 for each (1×1) cell of the unreconstructed face", "note": "Bonds cut: 9 Ag–Ag and 3 Ag–Cl. It had 1 of its 1 ligand already.", "r²SCAN+rVV10": 2.79, "RPBE": 0.81, "rev-vdW-DF2": 2.28}, {"member": "10.4 per nm², or 3/4 for each (1×1) cell of the unreconstructed face", "note": "Bonds cut: 1 Ag–Ag and 6 Ag–Cl. It had 1 of its 1 ligand already.", "r²SCAN+rVV10": 2.4, "RPBE": 0.55, "rev-vdW-DF2": 1.89}, {"member": "13.9 per nm², or 1 for each (1×1) cell of the unreconstructed face", "note": "Bonds cut: 2 Ag–Ag and 5 Ag–Cl. It had 1 of its 1 ligand already.", "r²SCAN+rVV10": 2.91, "RPBE": 1.34, "rev-vdW-DF2": 2.4}, {"member": "20.8 per nm², or 3/2 for each (1×1) cell of the unreconstructed face", "note": "Bonds cut: 1 Ag–Ag and 5 Ag–Cl. It had 1 of its 1 ligand already.", "r²SCAN+rVV10": 2.44, "RPBE": 0.91, "rev-vdW-DF2": 1.97}], "agreement": {"margin": 0.03, "all methods": {"on_each_member's_sign": {"agree": 7, "disagree": 0}, "on_each_pair's_order": {"agree": 19, "disagree": 1, "too_close_to_tell": 1}}, "RPBE against r²SCAN+rVV10": {"on_each_member's_sign": {"agree": 7, "disagree": 0}, "on_each_pair's_order": {"agree": 19, "disagree": 1, "too_close_to_tell": 1}, "mean_difference": -1.81, "mean_absolute_difference_as_percent_of_the_mean_size": 57.7, "mean_absolute_difference_in_changes_between_members_as_percent_of_their_mean_size": 26.3}, "rev-vdW-DF2 against r²SCAN+rVV10": {"on_each_member's_sign": {"agree": 7, "disagree": 0}, "on_each_pair's_order": {"agree": 20, "disagree": 0, "too_close_to_tell": 1}, "mean_difference": -0.549, "mean_absolute_difference_as_percent_of_the_mean_size": 17.5, "mean_absolute_difference_in_changes_between_members_as_percent_of_their_mean_size": 9.6}}}]}